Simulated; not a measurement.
{"formula": "Na5LiO2Se", "space_group": "P4/mmm", "property": "refractive index and optical absorption", "method": {"name": "r²SCAN by independent particles, moved to HSE06's gap, without excitons, local fields, phonons or spin–orbit coupling", "program": "dft", "known_error": "In our tests on 54 crystals with direct gaps over 1.2 eV, it missed the refractive index measured below the gap by 3% on average, while Abbe numbers were about a quarter too high, and absorption near the edge was often only half the measured."}, "notes": ["The onsets share the error of HSE06's gap. In our tests on 150 semiconductors to which it gave 1 to 4 eV, HSE06 missed the measured gap by 0.3 eV on average, and was up to about 1 eV too narrow in ionic ones.", "The remaining notes are on the crystal's structure and ground state.", "The gap in r²SCAN is typically 20 to 30% too narrow, by our tests."], "caution": "Some of these results are doubtful; see the notes after them.", "structure": {"cell": {"a": 4.511, "c": 8.415}, "sites": [["Na", "1a", 0, 0, 0], ["Na", "4i", 0, 0.5, 0.2358], ["Li", "1b", 0, 0, 0.5], ["O", "2g", 0, 0, 0.2893], ["Se", "1c", 0.5, 0.5, 0]], "relaxed_in": "r²SCAN", "starting_structure": "a calculated one, made by putting other elements into a structure from the Materials Project or the Crystallography Open Database and relaxing it with the learned potential PET-OMat"}, "values": {"refractive_index_at_long_wavelengths": 1.77, "electronic_permittivity": 3.12, "refractive_index_at_589_nm": 1.89, "refractive_index_at_589_nm_by_polarisation": {"across c": 1.91, "along c": 1.87}, "birefringence_at_long_wavelengths": 0.009, "birefringence_at_589_nm": 0.039, "abbe_number": null, "onset_of_direct_absorption_at_1_per_μm_eV": 2.37, "onset_above_band_gap_eV": 0.07, "onset_of_direct_absorption_at_10_per_μm_eV": 3.37, "direct_absorption_at_589_nm_per_μm": 0, "efficiency_of_an_ideal_solar_cell_0.5_μm_thick_by_direct_absorption_percent": 14.2}, "ground_state": {"method": "r²SCAN", "program": "dft", "energy_above_hull_meV_per_atom": 46, "magnetic_order": "none"}, "notes_on_the_results": {"notes": ["Every transition is moved up by 0.55 eV, which makes the least direct gap 2.36 eV, as in HSE06. The band gap in HSE06 is 2.31 eV, and without phonons nothing is absorbed between the two.", "The transition across r²SCAN's least direct gap, at Γ, is allowed: its Kane energy 2|p|²/m is 1.91 eV, as a mean over polarisations (2.9 across c and 0.00 along c). That is summed over the 2 transitions within about 0.03 eV of the lowest.", "Some polarisation reaches 1 per μm at 2.36 eV, and at 2.77 eV all of them do, a spread of 0.41 eV. By axis, it is first reached at 2.36 eV across c and 2.77 eV along c.", "Up to 9 eV, the mean ε₂, smoothed by 0.1 eV, has peaks of 1.6 at 3.7 eV, 3.9 at 6.8 eV and 3.4 at 8.4 eV.", "The mean index rises by 0.1317 from 656 to 486 nm, for an Abbe number of 6.8, which doesn't count, since the crystal absorbs at or near those wavelengths.", "Sunlight (AM1.5G) offers 8.9 mA/cm² above the band gap of 2.31 eV, of which a film 500 nm thick on a mirror, with no reflection at its front, absorbs 7.7 by direct transitions. With only the radiative loss of a perfect absorber with that gap, a film's efficiency would be 14.2%.", "Spin–orbit coupling, which is left out, narrows the band gap by 0.08 eV, and may move the onsets by as much."]}, "run_times": {"this_property": ["HSE06 single point with band energies (9 atoms, 75 k-points, bands at 4 k-points): 18 s on 16 vCPUs (Intel Xeon).", "r²SCAN single point with independent-particle optics (9 atoms, 100 k-points, 50-point k-mesh for the optics, 72 bands, k·p interpolation between the k-points): 37 s on 4 vCPUs (Intel Xeon).", "r²SCAN single point with independent-particle optics (9 atoms, 100 k-points, 1 k-point for the optics, 15 empty bands): 10 s on 4 vCPUs (Intel Xeon).", "Together these used 7.9 vCPU-minutes."]}}